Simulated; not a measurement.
{"formula": "Sc5SiTe4", "space_group": "I4/m", "property": "surface energy and work function", "of": {"face": "(1 0 0)", "terminations": ["ScTe, with ScSi at 0.86 Å beneath it as cut", "Te, with Sc at 0.36 Å beneath it as cut"]}, "method": {"name": "r²SCAN on a slab", "program": "dft", "known_error": "In our r²SCAN tests on four faces of Fe and Ni, work functions were 0.25 to 1.0 eV too low, and Fe's mean surface energy matched measurement; other magnets' are untested."}, "notes": ["The slab was started in the crystal's magnetic order, and no other was tried at the face.", "The surface stress is rough: in our test on one face of a metal, it went from 0.8 to 1.9 N/m with the mesh and the thickness.", "The cut breaks 13.1 Sc–Te (2.95 to 3.17 Å), 3.7 Sc–Sc (3.68 Å) and 1.9 Sc–Si (2.60 Å) bonds per nm², for the two new faces together.", "The slab's two sides differ, so its energy and stress are their means, and any pair of numbers is in the order of the terminations.", "The slab is bare and stoichiometric. A learned potential (PET-OMat) chose its cut and starting positions, from which r²SCAN relaxed it, with its middle held. A reconstruction may have been missed, and no other thickness was tried.", "The values leave out spin–orbit coupling."], "caution": "The crystal's structure or ground state is in some doubt; see the notes after the results.", "values": {"mean_surface_energy_J_per_m2": 0.65, "work_function_eV": [3.47, 3.32], "mean_tensile_surface_stress_averaged_over_directions_N_per_m": 1.1, "outer_atoms_move_out_from_slab_middle_A": [{"Sc": -0.22, "Te": 0.16}, {"Te": 0.17}]}, "structure": {"cell": {"a": 9.244, "c": 5.775}, "sites": [["Sc", "2a", 0, 0, 0], ["Sc", "8h", 0.2337, 0.408, 0], ["Si", "2b", 0, 0, 0.5], ["Te", "8h", 0.0932, 0.6948, 0]], "relaxed_in": "r²SCAN", "starting_structure": "a calculated one from the Alexandria database", "slab": {"atoms": 30, "thickness_A": 13.9, "surface_cell": {"a": 5.77, "b": 9.24, "gamma": 90.0}}}, "ground_state": {"method": "r²SCAN", "program": "dft", "energy_above_hull_meV_per_atom": 23, "magnetic_order": "ferromagnetic", "kind_of_order_is_decided_in_this_method": false}, "notes_on_the_results": {"notes": ["Another cut of this face gives 0.72 J/m², as the mean of its two sides.", "The remaining notes are on the crystal's structure and ground state.", "The magnetic order is undecided, since the lowest states are too close to rank with confidence. DFT often gives a metal weak moments that the real one lacks, so this one's may not be real."]}, "run_times": {"this_property": ["The learned potential PET-OMat, first guess at the structure, which DFT may not use (10 atoms): 10 s on 4 vCPUs (AMD EPYC).", "The learned potential PET-OMat, screening and relaxations of candidate slabs, 3 runs (at most 96 atoms): from 38 s (1 face) to 2.9 min (14 faces) on 16 vCPUs (AMD EPYC), summing to 4.7 min.", "r²SCAN relaxation in a fixed cell, 4 runs (spin-polarised, cell with vacuum): from 60 s (20 atoms, 49 k-points, 5 steps) to 26 min (60 atoms, 14 k-points, 5 steps) on 16 vCPUs (AMD EPYC), summing to 36 min.", "r²SCAN single point, 8 runs (spin-polarised): from 30 s (10 atoms, 10×10×10 k-mesh) to 5.8 min (60 atoms, 30 k-points, cell with vacuum) on 16 vCPUs (AMD EPYC), summing to 17 min.", "Together these used 15 vCPU-hours.", "These runs were for 4 cuts of its faces together."]}}